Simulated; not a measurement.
{"film": "amorphous In–Ga–Zn oxide (In:Ga:Zn = 1:1:2)", "defect": "one H in an oxygen vacancy", "method": "Plane-wave PAW DFT in VASP 6.6.1, with the potentials In_d, Ga_d_GW, Zn, O and H, at 450 eV, in a periodic amorphous cell of about 72 metal atoms, made self-consistent at the one k-point (¼, ¼, ¼). Each run begins with a rough one in PBEsol, which in a charged cell gives a BRMIX warning, as it starts from neutral atoms. Every run is a single point at a structure that r²SCAN relaxed in our DFT code, in a cell that a learned potential had quenched. A defect's structure is a minimum from a search about one site. It needn't be the lowest there, nor its charge the stable one. The cell has one defect for about 100 O, and a uniform background cancels any charge. Its O are matched to the perfect film's by the least movement, which also names any vacant site, and a distance from the defect is from the nearest of that site and its H. r²SCAN and LAK are meta-GGAs, and HSE06 is a screened hybrid. A shift is a core electron's binding energy, as XPS sees it, less its element's mean in the perfect cell. An initial-state shift has no hole, and is that of the depth of r²SCAN's 1s level, for the metals too. A shift with the hole comes from the cost in total energy of taking an electron from one atom's O 1s, In 3d, Ga 2p or Zn 2p shell and out of the cell, while the valence electrons relax, without spin, and the atoms and the other core electrons are held. That cost less the 1s level's depth is set against its mean over eight O, or two atoms of that metal, drawn at random from the perfect cell, and the difference is added to the initial-state shift. A defect's cell is aligned with the perfect one on the levels of the half of the atoms that lie furthest from the defect. The atoms described are any hydroxyl's O, the nearest metal to any H on metal and, where electrons are trapped, the nearby metal or pair of metals whose spheres gain most s electrons in r²SCAN. Beside an H, those must also match the metals that hold the electrons in our DFT code. If that leaves no O or no metal, the most changed one is added, which is that within 4 Å whose 1s level the defect moves most, up or down. In, Ga and Zn count as bonded to O within 2.65, 2.35 and 2.5 Å, and to H within 2.45, 2.2 and 2.25, and H to O within 1.3.", "film's_making": "The film is modelled by 8 cubic, periodic and stoichiometric cells of 162 atoms, with no surface and no hydrogen of their own. A learned potential cooled each from a melt, at 30 K/ps from 1,900 to 700 K, at no pressure. Most compositions were cooled more slowly, but those like this one then tend to crystallise. r²SCAN relaxed the cells to zero pressure, though a cube keeps a shear stress of about 1 GPa, and aged them: it put a vacancy (neutral, and +2) or a proton at each O, or a hydride beside each metal atom, relaxed, undid that and relaxed again, and kept any form that was over 0.04 eV lower with no O–O or metal–metal bond. A wider search can still find lower ones. A sputtered or ALD film isn't made so, and its structure may differ.", "known_errors": "An initial-state shift can have the wrong sign beside a defect: in our first 450 or so defects, r²SCAN's hole added 0.4 to 1.0 eV at a hydroxyl, and took 0.3 to 1.0 eV from a metal with trapped electrons, 0.2 ± 0.1 from a hydride's metal and 0.1 ± 0.2 from an O beside a vacancy. Beside a charged defect that was alone, with no free carriers, the shifts would be roughly 0.2 eV higher for each positive charge and lower for each negative one, which can be 100% of them, and that isn't added. The few drawn atoms leave the zero of the shifts with a hole unsure by about 0.04 eV, or 8% of a shift of 0.5 eV. In five defects' cells, a cutoff of 600 eV or four k-points moved r²SCAN's shifts by at most 0.01 eV, or 2% of their mean size. Between gases, such shifts were within about 5% of those of PySCF with all electrons, though each metal had only two or three gases. No larger cell was tried, and no second code has repeated a film.", "lab_check": "Against hydroxyls' measured O 1s shifts in eight crystalline hydroxides and oxyhydroxides, r²SCAN's were 14% (0.16 eV) off on average, mostly too small, which passes our bar of 25%. LAK's and HSE06's were 12% off. In amorphous InGaZnO₄, ZnGa₂O₄ and ZnAl₂O₄, seven separations of O 1s from a metal's line, less the same in that metal's own oxide, were 92% (0.23 eV) off in r²SCAN, which misses that bar, though the sources themselves scatter by 0.1 to 0.3 eV. The shifts of metal–metal bonds in GaSe and InSe had the right sign and were 33% too small, but are too few for a test. No shift at a vacancy or a hydride was checked.", "series": "XPS shifts: single H atoms in oxygen vacancies in amorphous In–Ga–Zn oxide (In:Ga:Zn = 1:1:2)", "cell": {"name": "cell 4, site 107", "atoms_with_no_defect": "In18 Ga18 Zn36 O90", "side_Å": 12.73, "film's_density_g/cm³": 5.67}, "charge": "+1", "hydrogen_is": "H on metal", "metals_about_the_vacant_site_in_the_perfect_film": "InZn2", "atoms_within_4_Å_of_the_defect_or_described_below,_by_their_numbers_in_this_cell,_xyz_in_Å": "the vacant site: 0.03 0.23 -0.22; H 161: 0.00 0.00 0.00; Zn 62: -1.13 -0.65 1.04; Zn 43: 0.95 -1.35 -0.40; O 142: 2.18 0.32 -1.64; O 92: -2.47 -1.10 -0.50; In 11: -2.02 0.54 -2.16; Zn 55: 2.31 1.90 -0.50; O 86: 2.13 -1.40 1.32; O 110: -0.29 1.54 -2.98; O 105: -0.52 -2.22 2.06; O 111: -0.18 -2.81 -1.24; O 116: -0.06 1.04 3.03; O 98: -2.30 2.28 -1.14; O 153: -2.56 0.25 2.01; Zn 52: 1.23 0.31 -3.34; O 90: 2.57 1.70 1.50; In 12: -0.62 3.36 -1.57; O 73: 2.51 -2.38 -1.17; Ga 24: 1.27 -2.27 2.68; Ga 26: -1.77 1.74 2.80; O 126: 1.41 3.62 -1.04; Zn 64: -2.12 -3.16 -0.66; Ga 18: 1.54 1.98 3.03; Ga 31: 3.56 -0.90 -1.72", "atoms": [{"line": "O 1s of atom 142", "is": "the most changed O within 4 Å", "neighbours_(and_how_many_O_each_metal_has)": "Ga at 1.84 Å (4 O), Zn at 1.95 Å (4 O), Zn at 1.95 Å (4 O), Zn at 2.41 Å (4 O)", "from_the_defect_Å": 2.58, "in_the_perfect_film": "Ga at 1.80 Å (4 O), Zn at 1.91 Å (4 O), Zn at 1.95 Å (4 O)", "moved_from_there_Å": 0.35, "initial-state_shift_in_r²SCAN_eV": 0.53, "of_which_the_change_from_the_perfect_film_eV": 0.6, "shift_with_the_hole_eV": {"r²SCAN": 0.47, "LAK": 0.46, "HSE06": 0.48}}, {"line": "Zn 2p of atom 62", "is": "the nearest metal to an H on metal", "neighbours": "O at 1.94, 1.97 and 2.09 Å; H at 1.67 Å; nearest metal Zn at 2.63 Å", "from_the_defect_Å": 1.67, "in_the_perfect_film": "O at 1.95, 1.96, 1.98 and 2.17 Å; nearest metal Zn at 2.77 Å", "moved_from_there_Å": 0.21, "initial-state_shift_in_r²SCAN_eV": 0.62, "of_which_the_change_from_the_perfect_film_eV": 0.7, "shift_with_the_hole_eV": {"r²SCAN": 0.23, "LAK": 0.21, "HSE06": 0.25}}], "other_atoms_within_4_Å": {"columns": "the atom (and its neighbours), its distance from the defect in Å, its initial-state shift in r²SCAN, and the change in that from the perfect film, in eV", "rows": ["Zn 43 (4 O and 1 H, was 4 O) 1.70 0.63 0.63", "O 92 (In2Zn2) 2.75 0.25 0.21", "In 11 (5 O) 2.84 0.48 0.60", "Zn 55 (4 O) 2.85 0.19 0.33", "O 86 (GaZn3) 2.87 -0.17 0.00", "O 110 (In3Zn) 3.07 0.23 0.38", "O 105 (InGaZn) 3.07 0.34 -0.02", "O 111 (In2Zn2) 3.08 -0.13 0.03", "O 116 (Ga2Zn) 3.21 0.14 -0.11", "O 98 (In2Zn) 3.23 -0.08 0.36", "O 153 (InGaZn) 3.26 -0.10 0.09", "Zn 52 (4 O) 3.35 0.16 0.20", "O 90 (GaZn3) 3.40 0.12 0.11", "In 12 (5 O) 3.47 0.22 0.14", "O 73 (InGaZn2) 3.65 0.02 -0.06", "Ga 24 (4 O) 3.74 -0.34 -0.04", "Ga 26 (4 O) 3.74 -0.27 -0.03", "O 126 (InZn3) 3.75 0.69 0.20", "Zn 64 (4 O) 3.86 0.29 0.10", "Ga 18 (4 O) 3.94 -0.09 -0.02", "Ga 31 (4 O) 4.00 0.21 0.17"]}, "initial-state_shifts_in_r²SCAN_of_the_cell's_89_O": {"mean_change_from_the_perfect_film_of_the_12_within_4_Å_eV": 0.15, "greatest_eV": {"here": 0.77, "at_the_same_sites_in_the_perfect_film": 0.8}, "number_over_+0.8_eV": {"here": 0, "at_the_same_sites_in_the_perfect_film": 0}}, "rough_addition_to_the_shifts_beside_the_defect_if_it_were_alone,_with_no_background_or_free_carriers,_as_a_point_charge_in_the_film's_calculated_static_permittivity_eV": 0.23, "mean_seconds_for_one_hole_on_16_vCPUs,_with_the_last_two_starting_from_r²SCAN's_orbitals": {"the start in PBEsol": 246, "r²SCAN": 410, "LAK": 398, "HSE06": 2938}, "run_times": ["r²SCAN ground state, with core levels and field gradients, in VASP, 2 runs (162 atoms): 636 to 1,111 s each on 16 vCPUs (AMD EPYC, Intel Xeon).", "single points with a core hole in r²SCAN, then LAK, then HSE06, in VASP, 2 runs (162 atoms): 3,970 to 4,018 s each on 16 vCPUs (AMD EPYC).", "LAK ground state, with core levels and field gradients, in VASP (162 atoms): 646 s on 16 vCPUs (AMD EPYC).", "HSE06 ground state, with core levels and field gradients, in VASP (162 atoms): 3,002 s on 16 vCPUs (AMD EPYC)."]}